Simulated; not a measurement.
{"film": "amorphous Ga–Zn oxide (Ga:Zn = 1:1)", "defect": "an oxygen vacancy", "method": "Plane-wave PAW DFT in VASP 6.6.1, with the potentials In_d, Ga_d_GW, Zn, O and H, at 450 eV, in a periodic amorphous cell of about 72 metal atoms, made self-consistent at the one k-point (¼, ¼, ¼). Each run begins with a rough one in PBEsol, which in a charged cell gives a BRMIX warning, as it starts from neutral atoms. Every run is a single point at a structure that r²SCAN relaxed in our DFT code, in a cell that a learned potential had quenched. A defect's structure is a minimum from a search about one site. It needn't be the lowest there, nor its charge the stable one. The cell has one defect for about 100 O, and a uniform background cancels any charge. Its O are matched to the perfect film's by the least movement, which also names any vacant site, and a distance from the defect is from the nearest of that site and its H. r²SCAN and LAK are meta-GGAs, and HSE06 is a screened hybrid. A hyperfine coupling, as ESR or ENDOR sees it, is between the cell's one unpaired electron and a nucleus, with the atoms at rest, scalar relativity and no spin–orbit coupling. It has an isotropic (Fermi contact) part and a dipolar one, and its principal values include both. The core's polarisation is included for O, and left out for the metals. The nuclear g-factors are 5.586 for ¹H, −0.758 for ¹⁷O, 1.231 for ¹¹⁵In, 1.344 for ⁶⁹Ga and 0.350 for ⁶⁷Zn, from PySCF's table. An atom's spin is that within its own sphere, so the atoms' spins add up to less than one, and H's small sphere holds only about 37% of a neutral H atom's. The spread is the share of the atoms over which the spin lies, by the participation ratio of their spins' sizes. The pattern's standard deviation is that in field of all the ESR lines together, resolved splittings included, from the couplings of all the cell's In, Ga and H, taken as those isotopes, over all directions, at a g of 2 and in a much greater field. It isn't one line's width, and where one nucleus gives most of it, ESR may see separate lines. In, Ga and Zn count as bonded to O within 2.65, 2.35 and 2.5 Å, and to H within 2.45, 2.2 and 2.25, and H to O within 1.3.", "film's_making": "The film is modelled by 8 cubic, periodic and stoichiometric cells of 162 atoms, with no surface and no hydrogen of their own. A learned potential cooled each from a melt, at 10 K/ps from 1,900 to 700 K, at no pressure. r²SCAN relaxed the cells to zero pressure, though a cube keeps a shear stress of about 1 GPa, and aged them: it put a vacancy (neutral, and +2) or a proton at each O, or a hydride beside each metal atom, relaxed, undid that and relaxed again, and kept any form that was over 0.04 eV lower with no O–O or metal–metal bond. A wider search can still find lower ones. A sputtered or ALD film isn't made so, and its structure may differ.", "known_errors": "Such a form is almost never the stable one, and many sites have none. Of about 2,100, 99% lay over the mean of the two neighbouring charges in HSE06, and a neutral H atom by 1.7 to 3.2 eV. In eight small radicals in r²SCAN, each element's largest principal values were on average within 3% of those of PySCF with all electrons. In another, whose spin lies in a p orbital of O, r²SCAN's isotropic part there was 50% too large, and HSE06's 4%. At a Zn with spin in its d shell, the core's term that is left out can exceed the isotropic coupling. In six defects' cells in r²SCAN, four k-points moved the largest isotropic coupling by at most 3%, though in three the gap closed, so a larger cell, which wasn't tried, might not hold the electron so. LAK's and HSE06's values are at r²SCAN's structure, and would differ at their own. No second code has repeated a film.", "lab_check": "Against the largest principal values at ten nuclei, of interstitial Zn in ZnSe, H in CaF₂, muonium in MgO and the radicals ZnH, GaO and InO, HSE06's median miss was 5%, with eight within 30%, which passes our bars of 15% and three quarters. r²SCAN's was 5%, and LAK's 6%. But the only Ga and In among them, in GaO and InO, were 46 and 68% too small in HSE06, 30 and 44% in r²SCAN, and 10 and 12% in LAK. We found no measured coupling of a vacancy, or in a film.", "series": "Hyperfine couplings: oxygen vacancies in amorphous Ga–Zn oxide (Ga:Zn = 1:1)", "cell": {"name": "cell 7, site 87", "atoms_with_no_defect": "Ga36 Zn36 O90", "side_Å": 12.69, "film's_density_g/cm³": 5.17}, "charge": "+1", "metals_about_the_vacant_site_in_the_perfect_film": "GaZn2", "atoms_within_4_Å_of_the_defect_or_described_below,_by_their_numbers_in_this_cell,_xyz_in_Å": "the vacant site: 0.00 0.00 0.00; Ga 22: -0.11 -0.34 -1.54; Zn 44: -1.15 1.04 0.50; O 103: 0.19 -1.83 -0.07; Zn 51: 0.90 -1.08 2.06; O 119: 1.52 0.03 -2.30; O 100: -1.41 0.78 -2.42; O 102: -2.99 0.46 0.00; O 98: 2.54 -1.49 1.10; O 121: -1.41 1.51 2.37; O 127: 1.96 0.71 2.40; O 139: -0.86 3.06 0.33; Ga 17: 1.92 -2.64 -0.15; Ga 4: -0.93 -2.93 -1.15; O 132: -0.17 -2.02 -2.58; O 114: -0.80 -1.30 2.91; Ga 35: 3.27 0.21 1.11; Ga 13: 2.64 1.51 -2.00; O 145: 1.43 2.91 -1.75; Ga 11: -3.20 0.78 -1.85; O 125: 3.54 1.34 -0.36; O 116: -2.66 -2.69 -0.67; Zn 54: 0.92 3.81 -0.10; Ga 15: -1.21 0.35 3.76; Ga 29: -1.23 1.47 -4.19", "about_this_form": ["A wider search in r²SCAN has since found a lower form at this site and charge."], "electrons": "one more than O²⁻, OH⁻, H⁻ and H₂ need", "spin's_spread": {"r²SCAN": 0.046, "LAK": 0.047, "HSE06": 0.041}, "atom_with_the_most_spin_in_its_sphere": {"r²SCAN": "Zn 44", "LAK": "Zn 44", "HSE06": "Zn 44"}, "nuclei,_which_are_any_H_and_the_atoms_with_the_most_spin_or_contact_density": [{"nucleus": "⁶⁷Zn of atom 44", "neighbours": "O at 1.95, 1.99 and 2.05 Å; nearest metal Ga at 2.67 Å", "from_the_defect_Å": 1.63, "in_the_perfect_film": "O at 1.85, 1.92, 1.99 and 2.03 Å; nearest metal Ga at 2.81 Å", "moved_from_there_Å": 0.24, "spin_in_s,_p_and_d": {"r²SCAN": "0.083 0.067 0.002", "LAK": "0.087 0.070 -0.001", "HSE06": "0.087 0.068 0.003"}, "isotropic_coupling_MHz": {"r²SCAN": 379, "LAK": 377, "HSE06": 381}, "principal_values_MHz": {"r²SCAN": [367, 369, 402], "LAK": [364, 366, 401], "HSE06": [369, 370, 405]}}, {"nucleus": "⁶⁹Ga of atom 22", "neighbours": "O at 1.84, 1.92, 1.98 and 2.12 Å; nearest metal Zn at 2.67 Å", "from_the_defect_Å": 1.59, "in_the_perfect_film": "O at 1.80, 1.83, 1.85 and 1.88 Å; nearest metal Ga at 2.82 Å", "moved_from_there_Å": 0.27, "spin_in_s,_p_and_d": {"r²SCAN": "0.065 0.065 0.014", "LAK": "0.066 0.064 0.012", "HSE06": "0.071 0.069 0.015"}, "isotropic_coupling_MHz": {"r²SCAN": 1264, "LAK": 1267, "HSE06": 1345}, "principal_values_MHz": {"r²SCAN": [1217, 1219, 1356], "LAK": [1217, 1219, 1366], "HSE06": [1296, 1297, 1442]}}, {"nucleus": "¹⁷O of atom 103", "neighbours_(and_how_many_O_each_metal_has)": "Ga at 1.90 Å (4 O), Ga at 1.92 Å (4 O), Ga at 2.12 Å (4 O), Zn at 2.38 Å (5 O)", "from_the_defect_Å": 1.84, "in_the_perfect_film": "Ga at 1.83 Å (4 O), Ga at 1.88 Å (4 O), Zn at 2.02 Å (4 O)", "moved_from_there_Å": 1.21, "spin_in_s,_p_and_d": {"r²SCAN": "0.011 0.077 0.000", "LAK": "0.011 0.080 0.000", "HSE06": "0.012 0.075 0.000"}, "isotropic_coupling_MHz": {"r²SCAN": -98, "LAK": -102, "HSE06": -100}, "principal_values_MHz": {"r²SCAN": [-83, -83, -128], "LAK": [-87, -88, -131], "HSE06": [-85, -85, -131]}}, {"nucleus": "¹⁷O of atom 100", "neighbours_(and_how_many_O_each_metal_has)": "Ga at 1.88 Å (4 O), Ga at 1.91 Å (4 O), Ga at 1.92 Å (4 O)", "from_the_defect_Å": 2.91, "in_the_perfect_film": "Ga at 1.85 Å (4 O), Ga at 1.88 Å (4 O), Ga at 1.91 Å (4 O)", "moved_from_there_Å": 0.11, "spin_in_s,_p_and_d": {"r²SCAN": "0.010 0.063 0.000", "LAK": "0.010 0.064 0.000", "HSE06": "0.011 0.061 0.000"}, "isotropic_coupling_MHz": {"r²SCAN": -92, "LAK": -92, "HSE06": -94}, "principal_values_MHz": {"r²SCAN": [-79, -79, -117], "LAK": [-80, -81, -116], "HSE06": [-81, -81, -119]}}, {"nucleus": "⁶⁹Ga of atom 29", "neighbours": "O at 1.81, 1.81, 1.85 and 1.91 Å; nearest metal Ga at 2.96 Å", "from_the_defect_Å": 4.61, "in_the_perfect_film": "O at 1.81, 1.81, 1.85 and 1.91 Å; nearest metal Ga at 2.96 Å", "moved_from_there_Å": 0.08, "spin_in_s,_p_and_d": {"r²SCAN": "0.003 0.005 0.002", "LAK": "0.003 0.005 0.002", "HSE06": "0.003 0.005 0.002"}, "isotropic_coupling_MHz": {"r²SCAN": 53.8, "LAK": 49.0, "HSE06": 50.0}, "principal_values_MHz": {"r²SCAN": [49.5, 49.9, 62.0], "LAK": [44.7, 45.0, 57.4], "HSE06": [45.7, 46.1, 58.1]}}, {"nucleus": "⁶⁹Ga of atom 17", "neighbours": "O at 1.81, 1.81, 1.84 and 1.92 Å; nearest metal Zn at 2.90 Å", "from_the_defect_Å": 3.27, "in_the_perfect_film": "O at 1.82, 1.83, 1.85 and 1.88 Å; nearest metal Zn at 2.83 Å", "moved_from_there_Å": 0.38, "spin_in_s,_p_and_d": {"r²SCAN": "0.002 0.002 0.002", "LAK": "0.002 0.003 0.002", "HSE06": "0.002 0.002 0.002"}, "isotropic_coupling_MHz": {"r²SCAN": 33.4, "LAK": 29.2, "HSE06": 29.1}, "principal_values_MHz": {"r²SCAN": [30.4, 31.1, 38.8], "LAK": [26.0, 26.6, 35.0], "HSE06": [26.2, 26.9, 34.3]}}], "ESR_pattern's_standard_deviation_mT": {"whole": {"r²SCAN": 50.6, "LAK": 50.8, "HSE06": 53.9}, "without_the_nucleus_that_adds_most": {"r²SCAN": 2.9, "LAK": 2.6, "HSE06": 2.6}}, "run_times": ["r²SCAN single point with spin, and hyperfine couplings, in VASP (161 atoms): 1,282 s on 16 vCPUs (Intel Xeon).", "LAK single point with spin, and hyperfine couplings, in VASP (161 atoms): 1,515 s on 16 vCPUs (AMD EPYC).", "HSE06 single point with spin, and hyperfine couplings, in VASP (161 atoms): 4,223 s on 32 vCPUs (Intel Xeon)."]}